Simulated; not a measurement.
{"formula": "HgZn2Te3", "space_group": "Cc", "property": "Seebeck coefficient against doping and temperature", "of": {"carriers": "electrons"}, "method": {"name": "Boltzmann equation at a constant relaxation time, on r²SCAN's bands with spin–orbit coupling and without rVV10", "program": "The DFT code and BoltzTraP2 26.3.1", "known_error": "In our tests on 18 doped crystals with gaps under 1 eV in r²SCAN, it missed 76 measured coefficients by 24 μV/K in the median, and nine in ten by under 100."}, "notes": ["BoltzTraP2 interpolated the bands from 250 k-points that symmetry leaves distinct, and misses further points near the edges by about 1 meV.", "Each mass is that of one parabolic band with as many electrons and the same conductivity or Seebeck coefficient. Those are of the electrons alone, and count the undoped crystal's own among them.", "The values without an axis are for grains of all orientations side by side. In so low a symmetry the axes are the conductivity's principal ones, which are found anew at each doping and temperature.", "While one sign of carrier conducts, the coefficient depends on how the relaxation time changes with energy, and not on its length. The second set of values has scattering in proportion to the density of states, which in doped crystals missed measurements by more, nearly always falling short, and sometimes had the wrong sign.", "Doping only moves the Fermi level in the static crystal's bands, which is crude at 10²¹ per cm³. Phonon drag and polarons are left out, and whether the crystal can be so doped or so heated isn't calculated.", "The remaining notes are on the crystal's structure and ground state.", "Without spin–orbit coupling, a narrow gap in r²SCAN+rVV10 of a compound of Sb, Te, Hg or Tl can be too wide as well as too narrow.", "With spin–orbit coupling a gap in r²SCAN+rVV10 is usually too narrow, so it needn't be nearer the real one than the gap without."], "caution": "Some of these results are doubtful; see the notes after them.", "structure": {"cell": {"a": 7.609, "b": 13.22, "c": 7.603, "beta": 109.23}, "sites": [["Hg", "4a", 0, 0.0868, 0], ["Zn", "4a", 0.0021, 0.2538, 0.5027], ["Zn", "4a", 0.0018, 0.417, 0.0013], ["Te", "4a", 0.1088, 0.418, 0.3689], ["Te", "4a", 0.1344, 0.2604, 0.871], ["Te", "4a", 0.1372, 0.0925, 0.3911]], "relaxed_in": "r²SCAN+rVV10", "starting_structure": "a calculated one from the Alexandria database"}, "values": {"net_doping_per_cm3": [1e+18, 1e+19, 1e+20, 1e+21], "seebeck_coefficient_microvolt_per_K": {"300 K": [-169, -54, null, null], "600 K": [-258, -105, null, null], "900 K": [-319, -159, -115, null]}, "seebeck_coefficient_with_scattering_by_density_of_states_microvolt_per_K": {"300 K": [-117, -18, null, null], "600 K": [-193, -46, null, null], "900 K": [-245, -78, 25, null]}, "seebeck_coefficient_by_axis_microvolt_per_K": {"best conducting": {"300 K": [-169, -54, null, null], "600 K": [-259, -106, null, null], "900 K": [-320, -162, -127, null]}, "second": {"300 K": [-169, -54, null, null], "600 K": [-259, -105, null, null], "900 K": [-319, -158, -114, null]}, "third": {"300 K": [-169, -53, null, null], "600 K": [-258, -104, null, null], "900 K": [-316, -155, -102, null]}}, "conductivity_over_relaxation_time_1e18_per_ohm_m_s": {"300 K": [0.34, 2.6, null, null], "600 K": [0.3, 2.4, null, null], "900 K": [0.26, 2.2, 12, null]}, "conductivity_over_relaxation_time_by_axis_1e18_per_ohm_m_s": {"best conducting": {"300 K": [0.35, 2.7, null, null], "600 K": [0.31, 2.5, null, null], "900 K": [0.27, 2.3, 13, null]}, "second": {"300 K": [0.34, 2.6, null, null], "600 K": [0.3, 2.5, null, null], "900 K": [0.26, 2.2, 12, null]}, "third": {"300 K": [0.33, 2.5, null, null], "600 K": [0.28, 2.3, null, null], "900 K": [0.25, 2.1, 11, null]}}, "undoped_seebeck_coefficient_microvolt_per_K": {"600 K": -432, "900 K": -280}, "undoped_seebeck_coefficient_with_scattering_by_density_of_states_microvolt_per_K": {"600 K": -612, "900 K": -403}, "undoped_seebeck_coefficient_by_axis_microvolt_per_K": {"best conducting": {"600 K": -428, "900 K": -280}, "second": {"600 K": -448, "900 K": -292}, "third": {"600 K": -418, "900 K": -267}}, "undoped_conductivity_over_relaxation_time_1e18_per_ohm_m_s": {"600 K": 0.0023, "900 K": 0.044}, "undoped_conductivity_over_relaxation_time_by_axis_1e18_per_ohm_m_s": {"best conducting": {"600 K": 0.0024, "900 K": 0.046}, "second": {"600 K": 0.0023, "900 K": 0.044}, "third": {"600 K": 0.0022, "900 K": 0.042}}, "undoped_carriers_of_each_sign_per_cm3": {"600 K": 6200000000000000.0, "900 K": 1.4e+17}, "fermi_level_above_the_conduction_band_bottom_eV": {"300 K": [0.03, 0.19, null, null], "600 K": [-0.01, 0.17, null, null], "900 K": [-0.09, 0.14, 0.48, null]}, "conductivity_mass_in_electron_masses": {"300 K": [0.083, 0.11, null, null], "600 K": [0.095, 0.12, null, null], "900 K": [0.11, 0.13, 0.23, null]}, "seebeck_mass_in_electron_masses": {"300 K": [0.073, 0.084, null, null], "600 K": [0.078, 0.089, null, null], "900 K": [0.089, 0.1, 0.31, null]}, "highest_power_factor_over_relaxation_time_1e10_W_per_m_K2_s": {"300 K": 1.0, "600 K": 5.5, "900 K": 19}, "doping_at_that_power_factor_per_cm3": {"300 K": 2e+18, "600 K": 8e+19, "900 K": 1e+20}, "seebeck_coefficient_at_that_power_factor_microvolt_per_K": {"300 K": -136, "600 K": -70, "900 K": -117}, "with_a_coefficient_of_at_least_100_microvolt_per_K": {"highest_power_factor_over_relaxation_time_1e10_W_per_m_K2_s": {"600 K": 2.7}, "doping_at_that_power_factor_per_cm3": {"600 K": 6e+18}, "seebeck_coefficient_at_that_power_factor_microvolt_per_K": {"600 K": -134}}, "gap_of_these_bands_eV": 0.74}, "ground_state": {"method": "r²SCAN+rVV10", "program": "dft", "energy_above_hull_meV_per_atom": 4, "magnetic_order": "none"}, "notes_on_the_results": {"notes": ["The bands have a gap of 0.74 eV, against a gap of 1.00 eV without spin–orbit coupling.", "Within 0.3 eV of their bottom, the conduction bands have minima at Γ (one valley).", "The undoped values hang on the gap, and the coefficient above all on the assumption that electrons and holes have the same relaxation time. At 600 K they hold only for a perfect crystal, since a real one's defects can outnumber so few carriers. At 300 K the gap is too wide for the sums to give them.", "A null Seebeck coefficient at one doping is where the Fermi level would lie over 0.5 eV beyond the gap, which wasn't calculated.", "The highest power factor is sought among the dopings of 10¹⁷ to 10²¹ per cm³ that give the coefficient the carriers' own sign, and leave the Fermi level within 0.5 eV of the gap. At 600 and 900 K it is still rising at one of those limits. At 600 K its coefficient is under 100 μV/K in size, so the carriers' own conduction of heat would leave a poor thermoelectric."]}, "run_times": {"this_property": ["r²SCAN single point, 2 runs (12 atoms): 9 s (3×3×3 k-mesh) and 48 s (5×5×5 k-mesh) on 4 vCPUs.", "r²SCAN single point with band energies (12 atoms, 4×4×4 k-mesh, bands at 94 k-points): 43 s on 4 vCPUs (Intel Xeon 6975P-C).", "r²SCAN single point with band energies (12 atoms, 4×4×4 k-mesh, bands at 5 k-points): 3 s on one H100 GPU.", "r²SCAN+SOC single point with band energies, 4 runs (12 atoms, 60 k-points): from 47 s (bands at 19 k-points) to 2.3 min (bands at 122 k-points) on 16 vCPUs (AMD EPYC), summing to 6.2 min.", "BoltzTraP2, band interpolation and Boltzmann transport (12 atoms, 12 bands, 250 irreducible k-points): 16 s on 4 vCPUs (AMD EPYC).", "BoltzTraP2, band interpolation and search for valleys (12 atoms, 12 bands, 250 irreducible k-points): 11 s on 4 vCPUs (AMD EPYC).", "Together these used 1.8 vCPU-hours and 3 s of an H100."]}}